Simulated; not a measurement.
{"formula": "RbAg2InBr6", "space_group": "R3", "property": "effective masses", "method": {"name": "r²SCAN+rVV10 without spin–orbit coupling or phonons, as the bare bands' conductivity masses, averaged over each edge's carriers at 300 K", "program": "The DFT code and BoltzTraP2 26.3.1", "known_error": "In our tests against HSE06 with spin–orbit coupling, r²SCAN's mean masses were 8% off for the electrons of 12 semiconductors and 13% off for the holes of nine, which were mostly too light."}, "notes": ["A carrier's mass is the harmonic mean over directions.", "The distance to the next band is the least at one k-point, among the states within 0.1 eV of the edge.", "Spin–orbit coupling on its heavy atoms can change the masses markedly.", "Coordinates of k are in the reciprocal axes of the conventional cell.", "The remaining notes are on the crystal's structure and ground state.", "r²SCAN+rVV10 puts Cu's and Ag's filled d levels too high, so such a compound's gap is typically 1 to 2 eV too narrow, and can close."], "values": {"electron_mass_mₑ": 0.36, "electron_masses_by_direction_mₑ": {"in the ab plane": 0.33, "along c": 0.45}, "electron_density_of_states_mass_mₑ": 0.35, "effective_density_of_conduction_states_at_300_K_per_cm3": 5.3e+18, "conduction_bottom_at": "Γ", "distance_to_the_next_conduction_band_eV": 1.65, "hole_mass_mₑ": 1.7, "hole_masses_by_direction_mₑ": {"in the ab plane": 2.3, "along c": 1.1}, "hole_density_of_states_mass_mₑ": 6.4, "effective_density_of_valence_states_at_300_K_per_cm3": 4e+20, "valence_top_at": "near k = (0, 0.03, 0.37)", "distance_to_the_next_valence_band_eV": 0.0}, "structure": {"cell": {"a": 7.22, "c": 20.091}, "sites": [["Rb", "3a", 0, 0, 0], ["Ag", "3a", 0, 0, 0.1866], ["Ag", "3a", 0, 0, 0.713], ["In", "3a", 0, 0, 0.5269], ["Br", "9b", 0.012, 0.3214, 0.453], ["Br", "9b", 0.0937, 0.7514, 0.2769]], "relaxed_in": "r²SCAN+rVV10", "starting_structure": "a calculated one from the Alexandria database"}, "ground_state": {"method": "r²SCAN+rVV10", "program": "dft", "energy_above_hull_meV_per_atom": 51, "magnetic_order": "none"}, "run_times": {"this_property": ["r²SCAN+rVV10 single point with band energies, 3 runs (10 atoms, 50 k-points): from 11 s (bands at 1 k-point) to 31 s (bands at 36 k-points) on 4 vCPUs (Intel Xeon), summing to 68 s.", "r²SCAN+rVV10 single point with band energies, 4 runs (10 atoms, 50 k-points): from 20 s to 42 s (both of those: bands at 320 k-points) on 16 vCPUs (Intel Xeon), summing to 1.9 min.", "BoltzTraP2, band interpolation and Boltzmann transport (10 atoms, 3 bands, 564 irreducible k-points): 17 s on 4 vCPUs (AMD EPYC).", "Together these used 35 vCPU-minutes."]}}